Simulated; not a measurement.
{"formula": "Pd2Ag3Au6", "space_group": "C2/m", "property": "relaxed structure and formation energy", "method": {"name": "r²SCAN", "program": "dft", "known_error": "On alloys and other crystals with few anions or none in our tests, it missed measured formation enthalpies by 0.05 eV per atom and volumes by 1.5% on average. Its competing phases and elements may have used any of our builds. Put on one zero, their energies agreed within 0.13 meV per atom in nine of ten, but about one magnetic run in fifty ended in another state."}, "notes": ["A learned potential took the relaxation's first steps, and DFT finished it. No distortion of lower symmetry was looked for, except any that an order of spins or orbitals brings, so the crystal may be unstable against one.", "The values with spin–orbit coupling rest on a further run, with no atom moved. All the others leave it out.", "The hull is built from a list of measured and predicted phases of these elements, in the same method. Most of those were relaxed by a learned potential and then loosely by DFT, which in a few left the potential's cell as it was.", "In our tests the cohesive energies of 22 transition metals missed by 0.4 eV per atom on average, and a compound carries its elements' errors in proportion.", "The states at the Fermi level are averaged over about 0.1 eV.", "A label such as Ag1 counts that element's sites, in the structure's order.", "The formation energy is relative to fcc Pd (ferromagnetic in r²SCAN, unlike the real metal; the moments lower that metal by about 10 meV per Pd atom), fcc Ag and fcc Au.", "Our list of phases has no other structure of this formula, so none was compared."], "values": {"formation_energy_eV_per_atom": -0.097, "energy_above_hull_meV_per_atom": 9, "cohesive_energy_eV_per_atom": 3.49, "band_gap_eV": 0.0, "states_at_fermi_level_per_eV_per_atom": 0.31, "unenhanced_sommerfeld_coefficient_mJ_per_K2_per_mol_of_atoms": 0.72, "density_g_per_cm3": 15.33, "volume_Å3_per_atom": 16.92, "magnetic_order": "none", "formation_energy_with_spin_orbit_eV_per_atom": -0.098, "band_gap_with_spin_orbit_eV": 0.0, "states_at_fermi_level_with_spin_orbit_per_eV_per_atom": 0.31, "dimensions_of_bonding": 3, "is_polar": false, "nearest_neighbours_Å": {"Ag–Au": 2.83, "Pd–Au": 2.84}, "neighbours": {"Pd": "7 Au (6 at 2.84 and 1 at 2.88 Å), 3 Ag (2 at 2.88 and 1 at 2.91 Å) and 2 Pd at 2.89 Å [cuboctahedron]", "Ag1": "10 Au (2 at 2.88 and 8 at 2.91 Å) and 2 Ag at 2.89 Å [cuboctahedron]", "Ag2": "7 Au at 2.83 to 2.91 Å, 3 Pd (2 at 2.88 and 1 at 2.91 Å) and 2 Ag at 2.89 Å [cuboctahedron]", "Au1": "2 Pd at 2.84 Å, 7 Au at 2.88 to 2.92 Å and 3 Ag (1 at 2.88 and 2 at 2.91 Å) [cuboctahedron]", "Au2": "5 Ag (1 at 2.83, 2 at 2.88 and 2 at 2.91 Å), 2 Pd at 2.84 Å and 5 Au (2 at 2.89, 1 at 2.93 and 2 at 2.94 Å) [cuboctahedron]", "Au3": "3 Pd (2 at 2.84 and 1 at 2.88 Å), 4 Ag (2 at 2.85 and 2 at 2.91 Å) and 5 Au (1 at 2.88, 2 at 2.89 and 2 at 2.90 Å) [cuboctahedron]"}, "lowest_mixture_of_other_formulas": [{"formula": "PdAgAu2", "space_group": "P4/mmm", "share_of_atoms": 0.636, "formation_energy_eV_per_atom": -0.122, "structure_is_from": "Alexandria"}, {"formula": "PdAg4Au7", "space_group": "P-1", "share_of_atoms": 0.273, "formation_energy_eV_per_atom": -0.087, "structure_is_from": "Alexandria"}, {"formula": "AgAu3", "space_group": "Pm-3m", "share_of_atoms": 0.091, "formation_energy_eV_per_atom": -0.06, "structure_is_from": "the Materials Project"}], "energy_above_that_mixture_meV_per_atom": 9}, "structure": {"cell": {"a": 9.58, "b": 2.886, "c": 13.466, "beta": 89.95}, "sites": [["Pd", "4i", 0.1814, 0, 0.2715], ["Ag", "2a", 0, 0, 0], ["Ag", "4i", 0.0935, 0, 0.6356], ["Au", "4i", 0.2713, 0, 0.9069], ["Au", "4i", 0.3637, 0, 0.5498], ["Au", "4i", 0.4569, 0, 0.1852]], "relaxed_in": "r²SCAN", "before_relaxation": {"source": "a calculated one from the Alexandria database", "space_group": "C2/m", "cell": {"a": 9.672, "b": 2.953, "c": 13.437, "beta": 90.45}, "sites": [["Pd", "4i", 0.1813, 0, 0.2714], ["Ag", "2a", 0, 0, 0], ["Ag", "4i", 0.0934, 0, 0.6355], ["Au", "4i", 0.271, 0, 0.9068], ["Au", "4i", 0.3637, 0, 0.5497], ["Au", "4i", 0.457, 0, 0.185]]}}, "notes_on_the_results": {"notes": ["The relaxed crystal is itself among the listed phases, one from Alexandria.", "No lower state came from starting with parallel spins."]}, "run_times": {"relaxation_and_ground_state": ["The learned potential PET-MAD, first guess at the structure, which DFT may not use (11 atoms): 15 s on 4 vCPUs (Intel Xeon).", "r²SCAN single point, 2 runs (11 atoms): 20 s (48 k-points, spin-polarised) and 32 s (192 k-points, light settings) on 4 vCPUs (Intel Xeon).", "r²SCAN single point, 3 runs (11 atoms): from 18 s (192 k-points, spin-polarised, light settings) to 35 s (576 k-points) on 16 vCPUs (Intel Xeon), summing to 74 s.", "r²SCAN relaxation, 2 runs (11 atoms): 22 s (216 k-points, 6 steps) and 42 s (576 k-points, 4 steps) on 16 vCPUs (Intel Xeon).", "r²SCAN single point with band energies (11 atoms, 300 k-points, bands at 333 k-points): 38 s on 16 vCPUs (Intel Xeon).", "r²SCAN single point with density of states (11 atoms, 120 k-points, 960-point k-mesh for the density of states): 27 s on 16 vCPUs (Intel Xeon).", "r²SCAN+SOC single point with density of states (11 atoms, 120 k-points, 960-point k-mesh for the density of states): 83 s on 16 vCPUs (Intel Xeon).", "Together these used 81 vCPU-minutes."]}}